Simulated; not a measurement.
{"formula": "Pu7AsCl12", "space_group": "R-3", "property": "Bader charges", "method": {"name": "r²SCAN+U (U = 1 eV on Pu), with Bader's analysis of the density", "program": "our DFT code", "known_error": "In our tests on over 100 crystals, our DFT code's and VASP's mean charges of an element differed by 0.01 e in the median, and by about 0.3 e at most, in perchlorates, where our DFT code's match a calculation with all the electrons."}, "notes": ["A Bader charge is not an oxidation state: in a salt it's usually smaller, and in an alloy it also counts how the atoms share the space.", "Our own script averages the atoms' charges, and gives any maximum of the density on a bond between two like atoms of a non-metal or metalloid to those atoms.", "Electrons between the atoms, as in an electride, count as an atom's unless the density has a maximum there.", "The values leave out spin–orbit coupling.", "The remaining notes are on the crystal's structure and ground state.", "The ground state's moments on plutonium are the spins alone, without the orbital moments that spin–orbit coupling brings. The real moments on plutonium, and their order, may be quite different, and in many such metals they vanish.", "r²SCAN+U can choose the wrong magnetic order, or give one to a crystal that really has none."], "caution": "The crystal's structure or ground state is in some doubt; see the notes after the results.", "structure": {"cell": {"a": 14.917, "c": 10.36}, "sites": [["Pu", "3a", 0, 0, 0], ["Pu", "18f", 0.0362, 0.1771, 0.3376], ["As", "3b", 0, 0, 0.5], ["Cl", "18f", 0.0279, 0.5797, 0.1548], ["Cl", "18f", 0.0353, 0.1642, 0.8263]], "relaxed_in": "r²SCAN+U (U = 1 eV on Pu)", "starting_structure": "a calculated one from the Alexandria database"}, "values": {"mean_charges_e": {"Pu": 1.59, "As": -1.74, "Cl": -0.78}, "mean_basin_volumes_Å3": {"Pu": 24.1, "As": 32.5, "Cl": 34.7}}, "ground_state": {"method": "r²SCAN+U", "program": "our DFT code", "energy_above_hull_meV_per_atom": 36, "magnetic_order": "ferromagnetic"}, "notes_on_the_results": {"notes": ["The basins leave out 7% of the cell, where the density is under 0.001 electrons per bohr³.", "The remaining notes are on the crystal's structure and ground state.", "The lowest calculated mixture of competing phases rests on the fitted energy of Pu, with which that metal's compounds can be off by 1 eV for each of its atoms. Alloys and other metal-rich compounds of Pu are left out in r²SCAN+U, and one of them might lower the mixture.", "The crystal comes out as a metal with its U, which suits insulators: a U favours moments, and an order of charges or orbitals that would open a gap can be missed.", "Spin–orbit coupling takes the ground state's density of states at the Fermi level from 0.37 to 0.73 per eV per atom. So large a change may come from a sharp peak, and is then unreliable."]}, "run_times": {"this_property": ["Our DFT code, r²SCAN+U single point with Bader charges (20 atoms, 160 k-points, spin-polarised): 4.2 min on 16 vCPUs (Intel Xeon)."]}}